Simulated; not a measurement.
{"fragment": "Cl", "formula": "Cl", "face": "γ-TiAl(110)", "about": "Part of a network of reactions for the thermal atomic layer deposition of TiAl on itself. The slab was cut from the crystal at rev-vdW-DF2's lattice (a = 2.808, c = 4.064 Å), and is 8.4 Å thick, with its lowest 57% of atoms held and Al outermost. Its indices are those of the usual four-atom cell, whose a is √2 times that one. In rev-vdW-DF2 it had the lowest surface energy, by only 1 to 3%, of 8 endings of 5 low-index faces that aren't polar, each in its smallest cell, at chemical potentials midway between those of the film's equilibria with its two neighbouring solids. In rev-vdW-DF2's tests of this slab with Cl, CO and an adatom, a finer k-mesh than the energies' moved an energy of adsorption by up to 0.02 eV (1.3%), a wider cell (where the site was the same) by 0.02 eV (1.4%), and more held layers by 0.09 eV (6.0%), where the percentages are of those energies' mean size. The film is taken to be this form of the crystal, though it may grow in another, or be amorphous. The clean slab has no moment in rev-vdW-DF2, but r²SCAN+rVV10 has a magnetic state that is 5 meV an atom lower, which isn't used.", "method": "Plane-wave PAW DFT. rev-vdW-DF2 made the structures and vibrations, from starts that learned potentials proposed, and r²SCAN+rVV10, optB88-vdW and RPBE are single points on those structures. optB88-vdW is close kin to rev-vdW-DF2, so their agreement shows little, and RPBE has no dispersion, so it binds large fragments too weakly. A star marks what is adsorbed. Each fragment is alone in its cell on a clean face, where a film that grows is crowded and rough. Energies are electronic, with no zero-point energy unless they say so. The slab is Al48Ti36, with its lowest 48 atoms held, in a cell of 1.37 nm² by 25 Å, with a dipole correction. Its k-mesh is 2×2 shifted for structures and 3×3 for energies, which are extrapolated from a Gaussian smearing of 0.2 eV. Each energy had a search for lower electronic states. rev-vdW-DF2's also tested for a magnet, and the other methods have spin only where it found one. Free molecules and solids were relaxed in rev-vdW-DF2 too, in cells and meshes of their own, and each method has one cutoff for them and the slab. Atoms count as bonded within 1.22 times the sum of their covalent radii plus 0.1 Å, and hollows of different stacking aren't told apart. Wavenumbers are with the slab held still, so by the reduced mass the stretch of a bond to one of its atoms is too low, by up to about half where that atom is much the lighter.", "search": "The learned potential PET-MAD relaxed 32 starts, which were made by docking it at random sites. Another learned potential relaxed 48 more starts. DFT relaxed 4 of the proposed structures.", "known_errors": ["Against 9 binding energies of H, O and small molecules on Ru, Rh and Ir, derived from measurements, the mean absolute error was 0.33 eV (29% of the mean size) in rev-vdW-DF2, 0.49 (43%) in r²SCAN+rVV10, 0.33 (29%) in optB88-vdW and 0.29 (25%) in RPBE. In rev-vdW-DF2, all of them were too strong. RPBE's error is mostly that of NH₃ and two alkanes, which it binds too weakly or not at all. In rev-vdW-DF2, 7 differences between them of over 0.2 eV (0.61 on average) were 25% off, and 100% had the right sign. So rev-vdW-DF2 missed our pass mark (0.2 eV and 25%, with differences under 50% off and 85% right in sign). Trends between faces are barely tested. No measured case had a halogen, a precursor or a large ligand, or was on Mo or a compound.", "A random 75 early fragments were searched again, about three times as hard and from another seed. In rev-vdW-DF2 that found a state over 0.1 eV lower (3% of a mean formation energy) in 6 of them, by at most 0.8 eV. The larger ones among them had had about 50 to 65 starts on PET-MAD, where later ones have 112."], "adsorption_energy_eV": {"reaction": "Cl(g) → Cl*", "unpaired_electrons_in_the_gas": 1, "rev-vdW-DF2": -3.61, "r²SCAN+rVV10": -3.62, "optB88-vdW": -3.61, "RPBE": -3.24, "range": "0.38 eV, 11% of their mean size (0.01 eV without RPBE)", "signs": "agree"}, "formation_energy_eV": {"reaction": "HCl(g) → Cl* + 0.5 H2(g)", "rev-vdW-DF2": -1.33, "r²SCAN+rVV10": -1.35, "optB88-vdW": -1.41, "RPBE": -1.04, "range": "0.37 eV, 29% of their mean size (0.08 eV without RPBE)", "signs": "agree"}, "desorption": {"about": "Whole, by detailed balance with an ideal gas, assuming that every collision sticks with no barrier, on 15 sites a nm². It may react sooner. The adsorbate's atoms vibrate harmonically on a rigid slab, with imaginary modes and those under 50 cm⁻¹ raised to that, which understates the entropy of what is loosely bound.", "°C": [200, 300, 400], "rev-vdW-DF2_zero_point_change_on_adsorbing_eV": 0.02, "free_energy_of_adsorption_at_10_Pa_eV": {"rev-vdW-DF2": [-2.64, -2.44, -2.24], "r²SCAN+rVV10": [-2.65, -2.45, -2.25], "optB88-vdW": [-2.64, -2.44, -2.24], "RPBE": [-2.27, -2.07, -1.87]}, "log10_rate_constant_per_s": {"rev-vdW-DF2": [-24.0, -17.4, -12.7], "r²SCAN+rVV10": [-24.1, -17.5, -12.8], "optB88-vdW": [-24.0, -17.4, -12.7], "RPBE": [-20.0, -14.1, -10.0], "range": [4.1, 3.4, 2.8], "range_without_RPBE": [0.1, 0.1, 0.1]}}, "in_rev-vdW-DF2": {"bonded": "Cl to 2 Al", "bonds_to_the_slab_Å": {"Cl1–Al(s)": [2.4, 2.4]}, "bader_charge_e": -0.88, "work_function_eV": {"clean": 4.29, "with_it": 4.44}, "largest_move_of_a_slab_atom_Å": 0.08, "wavenumbers_cm-1": "62 102 215", "poses_and_their_eV_above_it_on_the_structures_mesh": [["Cl to 2 Al", 0.0], ["Cl to 1 Al", 0.06], ["Cl to 2 Al and 2 Ti", 0.16]], "structure_Å": "Cl1 0.00 0.00 1.97; Al(s) 0.00 -1.45 0.06; Al(s) 0.00 1.45 0.06"}, "run_times": ["a search for a fragment's poses with the learned potential PET-MAD (85 atoms): 73 s on 16 vCPUs (Intel Xeon).", "relaxations with a learned potential, and not DFT (85 atoms): 3 s on one shared H100.", "rev-vdW-DF2 relaxation of a slab, 5 runs (84 to 85 atoms): 24 to 183 s each on 16 vCPUs (AMD EPYC, Intel Xeon).", "rev-vdW-DF2 single point on a slab, with a search for lower electronic states, 4 runs (84 to 85 atoms): 22 to 310 s each on 16 vCPUs (AMD EPYC).", "r²SCAN+rVV10 single point on a slab, with a search for lower electronic states, 2 runs (84 to 85 atoms): 85 to 101 s each on 16 vCPUs (AMD EPYC).", "optB88-vdW single point on a slab, with a search for lower electronic states, 2 runs (84 to 85 atoms): 35 to 94 s each on 16 vCPUs (AMD EPYC, Intel Xeon).", "RPBE single point on a slab, with a search for lower electronic states, 2 runs (84 to 85 atoms): 26 to 29 s each on 16 vCPUs (AMD EPYC).", "rev-vdW-DF2 force constants of an adsorbate by finite differences in the DFT code (85 atoms): 102 s on 16 vCPUs (AMD EPYC)."]}